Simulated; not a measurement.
{"formula": "CaCu2O3", "space_group": "Pmmn", "property": "shifts of the vibrations at Γ with pressure", "method": {"name": "harmonic modes at Γ, from force constants by displacements in r²SCAN, in cells with 2% less and more volume, with the shape and atoms relaxed, in the same magnetic order", "program": "Our DFT code, with our own scripts for the modes and their slopes", "known_error": "We haven't tested a magnet's slopes against measurement, but in 14 insulators without moments, half of 62 measured slopes, all under 10 cm⁻¹ per GPa, were met within 0.4."}, "notes": ["A Grüneisen parameter is −d ln ν/d ln V, and a slope is that times the frequency over the bulk modulus, both at zero pressure and 0 K.", "In our tests, two codes' Grüneisen parameters differed by up to 0.15 for lines above 170 cm⁻¹, and mostly by up to 0.4 for those from 90 to 150, and none under 90 was compared. For a line near 90 cm⁻¹ that pressure softens fast, they were −5.9 and −4.4.", "Polar modes are taken at their transverse frequencies.", "The magnetic order lowers the symmetry, and so splits some lines. Their means are given.", "The remaining notes are on the crystal's structure and ground state.", "r²SCAN can choose the wrong magnetic order, or give one to a crystal that really has none."], "caution": "The crystal's structure or ground state is in some doubt; see the notes after the results.", "structure": {"origin_choice": 2, "cell": {"a": 4.046, "b": 10.249, "c": 3.524}, "sites": [["Ca", "2a", 0.25, 0.25, 0.1164], ["Cu", "4e", 0.25, 0.5846, 0.377], ["O", "2b", 0.25, 0.75, 0.1526], ["O", "4e", 0.25, 0.0844, 0.5908]], "relaxed_in": "r²SCAN", "starting_structure": "a calculated one from the Materials Project"}, "values": {"highest_mode_slope_cm-1_per_GPa": 2.7, "highest_mode_gruneisen_parameter": 0.27, "least_gruneisen_parameter_of_modes_from_50_cm-1": -0.8, "modes": [{"frequency_cm-1": 82, "symmetry": "Ag", "allowed_in": "Raman", "gruneisen_parameter": -0.6, "slope_cm-1_per_GPa": -0.7, "kinetic_energy_and_motion": "Cu 55%, Ca 27%, O 18%"}, {"frequency_cm-1": 95, "symmetry": "B2u", "allowed_in": "infrared", "gruneisen_parameter": 0.5, "slope_cm-1_per_GPa": 0.8, "kinetic_energy_and_motion": "Cu 78%, O 20%"}, {"frequency_cm-1": 127, "symmetry": "Au", "allowed_in": "neither Raman nor infrared", "gruneisen_parameter": 0.3, "slope_cm-1_per_GPa": 0.6, "kinetic_energy_and_motion": "Cu 84%, O 16%"}, {"frequency_cm-1": 129, "symmetry": "B3g", "allowed_in": "Raman", "gruneisen_parameter": -0.8, "slope_cm-1_per_GPa": -1.6, "kinetic_energy_and_motion": "Cu 94%"}, {"frequency_cm-1": 136, "symmetry": "B2g", "allowed_in": "Raman", "gruneisen_parameter": 0.1, "slope_cm-1_per_GPa": 0.2, "kinetic_energy_and_motion": "Ca 44%, Cu 36%, O 19%"}, {"frequency_cm-1": 155, "symmetry": "B1u", "allowed_in": "infrared", "gruneisen_parameter": 0.3, "slope_cm-1_per_GPa": 0.7, "kinetic_energy_and_motion": "Cu 68%, O 32%"}, {"frequency_cm-1": 181, "symmetry": "B3g", "allowed_in": "Raman", "gruneisen_parameter": 0.73, "slope_cm-1_per_GPa": 2.0, "kinetic_energy_and_motion": "Ca 65%, O 30%"}, {"frequency_cm-1": 181, "symmetry": "Ag", "allowed_in": "Raman", "gruneisen_parameter": 0.25, "slope_cm-1_per_GPa": 0.7, "kinetic_energy_and_motion": "Ca 46%, Cu 45%"}, {"frequency_cm-1": 203, "symmetry": "B1u", "allowed_in": "infrared", "gruneisen_parameter": 0.42, "slope_cm-1_per_GPa": 1.3, "kinetic_energy_and_motion": "Ca 72%, Cu 26%"}, {"frequency_cm-1": 209, "symmetry": "B2u", "allowed_in": "infrared", "gruneisen_parameter": 1.05, "slope_cm-1_per_GPa": 3.4, "kinetic_energy_and_motion": "Ca 66%, Cu 25%"}, {"frequency_cm-1": 213, "symmetry": "B1g", "allowed_in": "Raman", "gruneisen_parameter": 0.42, "slope_cm-1_per_GPa": 1.4, "kinetic_energy_and_motion": "Cu 95%"}, {"frequency_cm-1": 225, "symmetry": "B3u", "allowed_in": "infrared", "gruneisen_parameter": 0.29, "slope_cm-1_per_GPa": 1.0, "kinetic_energy_and_motion": "Ca 64%, Cu 24%"}, {"frequency_cm-1": 225, "symmetry": "B3g", "allowed_in": "Raman", "gruneisen_parameter": 0.22, "slope_cm-1_per_GPa": 0.8, "kinetic_energy_and_motion": "Cu 81%, O 19%"}, {"frequency_cm-1": 244, "symmetry": "Ag", "allowed_in": "Raman", "gruneisen_parameter": -0.16, "slope_cm-1_per_GPa": -0.6, "kinetic_energy_and_motion": "O 51%, Cu 49%"}, {"frequency_cm-1": 244, "symmetry": "B2g", "allowed_in": "Raman", "gruneisen_parameter": 0.46, "slope_cm-1_per_GPa": 1.8, "kinetic_energy_and_motion": "Cu 57%, Ca 36%"}, {"frequency_cm-1": 287, "symmetry": "Ag", "allowed_in": "Raman", "gruneisen_parameter": 1.49, "slope_cm-1_per_GPa": 6.6, "kinetic_energy_and_motion": "O 66%, Ca 27%"}, {"frequency_cm-1": 292, "symmetry": "B1u", "allowed_in": "infrared", "gruneisen_parameter": 0.59, "slope_cm-1_per_GPa": 2.7, "kinetic_energy_and_motion": "O 84%"}, {"frequency_cm-1": 297, "symmetry": "B3g", "allowed_in": "Raman", "gruneisen_parameter": 1.56, "slope_cm-1_per_GPa": 7.2, "kinetic_energy_and_motion": "O 68%, Ca 31%"}, {"frequency_cm-1": 304, "symmetry": "B2u", "allowed_in": "infrared", "gruneisen_parameter": 0.73, "slope_cm-1_per_GPa": 3.5, "kinetic_energy_and_motion": "O 78%"}, {"frequency_cm-1": 389, "symmetry": "B1u", "allowed_in": "infrared", "gruneisen_parameter": 0.05, "slope_cm-1_per_GPa": 0.3, "kinetic_energy_and_motion": "O 81%, Cu 16%"}, {"frequency_cm-1": 394, "symmetry": "Au", "allowed_in": "neither Raman nor infrared", "gruneisen_parameter": 1.4, "slope_cm-1_per_GPa": 8.6, "kinetic_energy_and_motion": "O 84%, Cu 16%; stretches Cu–O"}, {"frequency_cm-1": 394, "symmetry": "B3u", "allowed_in": "infrared", "gruneisen_parameter": 1.36, "slope_cm-1_per_GPa": 8.3, "kinetic_energy_and_motion": "O 81%, Cu 17%; stretches Cu–O"}, {"frequency_cm-1": 399, "symmetry": "Ag", "allowed_in": "Raman", "gruneisen_parameter": 0.06, "slope_cm-1_per_GPa": 0.4, "kinetic_energy_and_motion": "O 67%, Cu 33%"}, {"frequency_cm-1": 439, "symmetry": "B2g", "allowed_in": "Raman", "gruneisen_parameter": 0.95, "slope_cm-1_per_GPa": 6.4, "kinetic_energy_and_motion": "O 84%; stretches Cu–O"}, {"frequency_cm-1": 461, "symmetry": "B1g", "allowed_in": "Raman", "gruneisen_parameter": 1.06, "slope_cm-1_per_GPa": 7.6, "kinetic_energy_and_motion": "O 95%; stretches Cu–O"}, {"frequency_cm-1": 494, "symmetry": "B3u", "allowed_in": "infrared", "gruneisen_parameter": 0.52, "slope_cm-1_per_GPa": 4.0, "kinetic_energy_and_motion": "O 85%, Ca 15%"}, {"frequency_cm-1": 511, "symmetry": "B2g", "allowed_in": "Raman", "gruneisen_parameter": 0.62, "slope_cm-1_per_GPa": 4.9, "kinetic_energy_and_motion": "O 91%"}, {"frequency_cm-1": 514, "symmetry": "B3g", "allowed_in": "Raman", "gruneisen_parameter": 0.31, "slope_cm-1_per_GPa": 2.4, "kinetic_energy_and_motion": "O 95%; stretches Cu–O"}, {"frequency_cm-1": 527, "symmetry": "B2u", "allowed_in": "infrared", "gruneisen_parameter": 0.28, "slope_cm-1_per_GPa": 2.3, "kinetic_energy_and_motion": "O 85%; stretches Cu–O"}, {"frequency_cm-1": 548, "symmetry": "Ag", "allowed_in": "Raman", "gruneisen_parameter": 0.24, "slope_cm-1_per_GPa": 2.0, "kinetic_energy_and_motion": "O 89%; stretches Cu–O"}, {"frequency_cm-1": 603, "symmetry": "B1u", "allowed_in": "infrared", "gruneisen_parameter": 0.25, "slope_cm-1_per_GPa": 2.3, "kinetic_energy_and_motion": "O 78%, Cu 22%; stretches Cu–O"}, {"frequency_cm-1": 606, "symmetry": "B2u", "allowed_in": "infrared", "gruneisen_parameter": 0.29, "slope_cm-1_per_GPa": 2.8, "kinetic_energy_and_motion": "O 86%; stretches Cu–O"}, {"frequency_cm-1": 648, "symmetry": "B3g", "allowed_in": "Raman", "gruneisen_parameter": 0.27, "slope_cm-1_per_GPa": 2.7, "kinetic_energy_and_motion": "O 83%, Cu 16%; stretches Cu–O"}], "bulk_modulus_GPa": 65, "percent_change_of_axes_for_1_percent_of_volume": {"a": 0.14, "b": 0.11, "c": 0.74}}, "ground_state": {"method": "r²SCAN", "program": "our DFT code", "energy_above_hull_meV_per_atom": 36, "magnetic_order": "antiferromagnetic"}, "notes_on_the_results": {"notes": ["A separate calculation of its harmonic spectrum, by frozen waves, found no imaginary mode at its own wavevectors.", "The remaining notes are on the crystal's structure and ground state.", "An estimate puts this formula's other structure higher. It rests on a stored DFT result in VASP's r²SCAN, shifted by a fit to the scale of our DFT code's r²SCAN. Only the shift depends on a structure that a learned potential relaxed.", "Without a U, the gap in r²SCAN of a compound with moments on an open d shell can be several times too narrow."]}, "run_times": {"this_property": ["Our DFT code, r²SCAN relaxation in a fixed cell, 9 runs (24 atoms, 144 k-points, spin-polarised): from 30 s (2 steps) to 59 s (4 steps) on 16 vCPUs, summing to 6.6 min.", "Our DFT code, r²SCAN finite-difference Γ-point phonons with their ground state, 3 runs (24 atoms, 84 k-points, spin-polarised): 38 to 58 min each on 16 vCPUs, summing to 2.2 h.", "Together these used 37 vCPU-hours."]}}